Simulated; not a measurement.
{"step": "AlF2* → AlF* + F*", "face": "Al₃Ti(110)", "about": "Part of a network of reactions for the thermal atomic layer deposition of Al3Ti on itself. The slab was cut from the crystal at rev-vdW-DF2's lattice (a = 3.833, c = 8.610 Å), and is 8.1 Å thick, with its lowest 57% of atoms held and Al outermost. In rev-vdW-DF2 it had the lowest surface energy of 23 endings of 9 low-index faces that aren't polar, each in its smallest cell, at chemical potentials midway between those of the film's equilibria with its two neighbouring solids. In rev-vdW-DF2's tests of this slab with Cl, CO and an adatom, a finer k-mesh than the energies' moved an energy of adsorption by up to 0.03 eV (1.9%), a wider cell (where the site was the same) by 0.007 eV (0.5%), and more held layers by 0.07 eV (4.5%), where the percentages are of those energies' mean size.", "method": "Plane-wave PAW DFT in our DFT code. rev-vdW-DF2 made the structures and vibrations, from starts that learned potentials proposed, and r²SCAN+rVV10, optB88-vdW and RPBE are single points on those structures. optB88-vdW is close kin to rev-vdW-DF2, so their agreement shows little, and RPBE has no dispersion, so it binds large fragments too weakly. A star marks what is adsorbed. Each fragment is alone in its cell on a clean face, where a film that grows is crowded and rough. Energies are electronic, with no zero-point energy unless they say so. The slab is Al66Ti18, with its lowest 48 atoms held, in a cell of 1.40 nm² by 25 Å, with a dipole correction. Its k-mesh is 2×2 shifted for structures and 3×3 shifted for energies, which are extrapolated from a Gaussian smearing of 0.2 eV. Each energy had a search for lower electronic states. rev-vdW-DF2's also tested for a magnet, and the other methods have spin only where it found one. Wavenumbers are with the slab held still, so by the reduced mass the stretch of a bond to one of its atoms is too low, by up to about half where that atom is much the lighter. Reactants and products are each at their lowest found, and apart, from runs that aren't among those timed here. Atoms count as bonded within 1.22 times the sum of their covalent radii plus 0.1 Å, and hollows of different stacking aren't told apart.", "search": "The learned potential PET-MAD began 18 scans and 40 guesses with the bonds half made, and refined the lowest, which it also tried at 24 other places. Another learned potential climbed from 32 copies of the lowest tops. DFT tried 2 of the lowest paths, and a lower one may exist. Moves between sites and conformers are taken to be faster than the step. One calculator jumped between all these structures, which is the likely cause of any warning on its trajectory's energy.", "known_errors": ["Against 15 barriers of small molecules on Ru, Rh, Ir and NiAl, derived from measurements (three are those of functionals that match molecular beams, one of them RPBE), the mean absolute error was 0.41 eV (46% of the mean size) in rev-vdW-DF2, 0.50 (55%) in r²SCAN+rVV10, 0.35 (39%) in optB88-vdW and 0.16 (18%) in RPBE. On average rev-vdW-DF2 put the 7 from the gas 0.56 eV (77%) too low, the 5 splittings on the surface 0.29 eV (31%) too low and the 3 recombinations 0.28 eV (22%) too high. In rev-vdW-DF2, 29 differences between them of over 0.2 eV (0.87 on average) were 58% off, and 86% had the right sign. So rev-vdW-DF2 missed our pass mark (0.2 eV and 25%, with differences under 50% off and 85% right in sign). RPBE met it. Trends between faces are barely tested. No measured case had a halogen, a precursor or a large ligand, or was on Mo or a silicide.", "In all 26 whole reactions that were checked against tabulated enthalpies (of metal halides, carbonyls and RuO₄), all four methods put the way from the gaseous precursor to the film too far uphill, by a mean 1.6 to 1.9 eV a molecule (47% to 57% of the mean size). Their spread doesn't show this error, and how it's shared among the steps is unknown.", "A random 162 steps were searched again on PET-MAD alone, about three times as hard and from another seed. In rev-vdW-DF2 its top was over 0.1 eV lower (about 14% of a typical barrier) in 24, and that much higher in 11. Only 10 of the lower ones were converged saddles that lead to the products, and those were at most 0.5 eV lower.", "As a test of the program alone, VASP made r²SCAN+rVV10 single points on the same structures for 1099 steps of smaller fragments without spin. Its barriers differed from our DFT code's by a mean 0.004 eV (0.6% of their mean size), and by at most 0.03."], "outcome": "The top is a saddle that was converged on DFT's forces, with a negative curvature along its mode. DFT relaxations from its two sides gave the structures before and after it. Those could stop at 0.05 eV/Å, so either may be a shelf and no true minimum.", "top_above_the_reactants_eV": {"rev-vdW-DF2": 0.59, "r²SCAN+rVV10": 0.69, "optB88-vdW": 0.6, "RPBE": 0.59, "range": "0.10 eV, 16% of their mean size (0.10 eV without RPBE)"}, "reaction_energy_eV": {"rev-vdW-DF2": 0.54, "r²SCAN+rVV10": 0.59, "optB88-vdW": 0.55, "RPBE": 0.52, "range": "0.07 eV, 13% of their mean size (0.05 eV without RPBE)", "signs": "agree"}, "rates": {"about": "By transition-state theory, at kT/h over the highest in free energy of the top and the two sides, with no tunnelling, diffusion or count of equivalent paths. Where two fragments meet, a constant is per site, and is to be multiplied by both coverages. The adsorbate's atoms vibrate harmonically on a rigid slab, with imaginary modes and those under 50 cm⁻¹ raised to that, which understates the entropy of what is loosely bound.", "°C": [200, 300, 400], "forward": {"rev-vdW-DF2_zero_point_change_to_the_top_eV": -0.03, "rev-vdW-DF2_prefactor_over_the_top_at_300_°C_per_s": "9.7e+12", "log10_rate_constant_per_s": {"rev-vdW-DF2": [6.9, 8.0, 8.8], "r²SCAN+rVV10": [5.8, 7.1, 8.0], "optB88-vdW": [6.8, 7.9, 8.7], "RPBE": [7.0, 8.0, 8.8], "range": [1.2, 0.9, 0.8], "range_without_RPBE": [1.1, 0.9, 0.8]}}, "backward": {"rev-vdW-DF2_zero_point_change_to_the_top_eV": -0.01, "rev-vdW-DF2_prefactor_over_the_top_at_300_°C_per_s": "3.6e+12", "log10_rate_constant_per_s": {"rev-vdW-DF2": [12.1, 12.2, 12.2], "r²SCAN+rVV10": [11.5, 11.7, 11.9], "optB88-vdW": [12.1, 12.2, 12.2], "RPBE": [11.9, 12.0, 12.1], "range": [0.6, 0.5, 0.3], "range_without_RPBE": [0.6, 0.5, 0.3]}}}, "in_rev-vdW-DF2": {"apart": {"AlF2*": "Al to 4 Al and 1 Ti; F to 1 Al", "AlF*": "Al to 4 Al and 1 Ti", "F*": "F to 2 Al"}, "along_the_path": {"before": {"eV_against_the_top_on_the_structures_mesh": -0.58, "parting_Al1–F3_Å": 1.85, "bonded": "Al to 4 Al and 1 Ti; F to 1 Al"}, "top": {"eV_against_the_top_on_the_structures_mesh": 0.0, "parting_Al1–F3_Å": 2.51, "bonded": "Al to 4 Al and 1 Ti; F to 2 Al"}, "after": {"eV_against_the_top_on_the_structures_mesh": -0.04, "parting_Al1–F3_Å": 2.79, "bonded": "Al to 4 Al and 1 Ti; F to 2 Al"}}, "at_the_top": {"bonds_to_the_slab_Å": {"Al1–Ti(s)": [2.52], "Al1–Al(s)": [2.89, 2.9, 2.93, 2.96], "F3–Al(s)": [1.84, 2.25]}, "own_bonds_Å": {"Al1–F2": 1.67}, "bader_charge_e": -1.07, "bader_charges_e": {"Al1": 0.78, "F2": -0.88, "F3": -0.97}, "work_function_eV": {"clean": 4.3, "with_it": 4.71}, "d_band_centre_of_the_bonded_atoms_when_clean_eV": 1.23, "largest_move_of_a_slab_atom_Å": 0.17, "wavenumbers_cm-1": "109i 45 96 108 149 181 210 394 804", "structure_Å": "Al1 0.00 0.00 1.26; F2 -0.05 0.18 2.92; F3 0.31 -2.47 1.52; Ti(s) 0.03 -0.02 -1.26; Al(s) -1.34 -2.24 0.02; Al(s) 1.43 2.20 -0.03; Al(s) 1.45 -2.30 0.09; Al(s) -1.36 2.21 -0.04"}}, "run_times": ["a search for a fragment's poses with the learned potential PET-MAD (87 atoms): 295 s on 16 vCPUs (AMD EPYC).", "a search for a step's saddles with the learned potential PET-MAD (87 atoms): 872 s on 16 vCPUs (Intel Xeon).", "rev-vdW-DF2 search for a saddle and its ends in our DFT code, with the learned potential PET-MAD choosing the steps (87 atoms): 229 s on 16 vCPUs (AMD EPYC).", "rev-vdW-DF2 relaxation of a slab in our DFT code (84 atoms): 22 s on 16 vCPUs (AMD EPYC).", "rev-vdW-DF2 single point on a slab in our DFT code, with a search for lower electronic states, 3 runs (84 to 87 atoms): 16 to 228 s each on 16 vCPUs (AMD EPYC).", "r²SCAN+rVV10 single point on a slab in our DFT code, with a search for lower electronic states, 2 runs (84 to 87 atoms): 87 to 125 s each on 16 vCPUs (AMD EPYC).", "optB88-vdW single point on a slab in our DFT code, with a search for lower electronic states, 2 runs (84 to 87 atoms): 23 to 85 s each on 16 vCPUs (AMD EPYC, Intel Xeon).", "RPBE single point on a slab in our DFT code, with a search for lower electronic states, 2 runs (84 to 87 atoms): 21 to 32 s each on 16 vCPUs (AMD EPYC).", "searches for saddles and their ends with a learned potential, and not DFT (87 atoms): 24 s on one shared H100.", "rev-vdW-DF2 force constants of an adsorbate by finite differences in our DFT code (87 atoms): 282 s on 16 vCPUs (Intel Xeon)."]}